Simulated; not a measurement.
{"title": "Ligand exchange on a hydrogen-ended face, on Si₀.₅Ge₀.₅(100)-(2×1), with one H on each dimer atom: Hf(NEtMe)₄ binds at Si–H and loses NEtMe as HNEtMe", "sort": "ligand exchange on a hydrogen-ended face", "process": "Steps of this sort occur in a precursor's half-cycle of atomic layer deposition. These molecules and this surface are one of many combinations that were calculated for comparison, and need not be a working process.", "equation": "Si–H* + Hf(NEtMe)₄ → Si–Hf(NEtMe)₃* + HNEtMe", "notation": "A star marks what is bound to the surface. NEtMe is ethylmethylamido.", "surface": "Si₀.₅Ge₀.₅(100)-(2×1), with one H on each dimer atom", "molecules": ["Hf(NEtMe)₄, tetrakis(ethylmethylamido)hafnium (TEMAH)", "HNEtMe, ethylmethylamine"], "series": [{"series": "on several surfaces: Hf(NEtMe)₄ binds at X–H and loses NEtMe as HNEtMe", "what_changes": "the surface", "here": "Si₀.₅Ge₀.₅(100)-(2×1), with one H on each dimer atom"}, {"series": "on Si₀.₅Ge₀.₅(100)-(2×1), with one H on each dimer atom: HfL₄ binds at Si–H and loses L as HL", "what_changes": "the ligand L", "here": "NEtMe"}], "method": {"slab": "The slab was cut from the bulk crystal, with 7 atomic layers and an H-capped back. The lowest 2 layers and their H are held. The cell has r²SCAN+rVV10's own lattice constants. The alloy is one random arrangement, with each layer half Ge and every dimer Si–Ge, whereas Ge gathers at a real face. For this record DFT relaxed all but the 32 held atoms of the slab's 80 (Ge₂₈Si₂₈H₂₄), in a periodic cell of 11.07 by 11.07 Å at 90° (1.22 nm²) that is 32.5 Å high.", "dft": "Plane-wave PAW DFT in our DFT code, with a cutoff of 510 eV (around which the plane waves fade out), a 2×2 mesh of k-points shifted from Γ by 0.5 and 0.5 of a step, Gaussian smearing of 0.01 eV and a dipole correction. Each gas is one molecule in a box, at the same cutoff. Structures were converged on r²SCAN+rVV10's own forces, to 0.03 eV/Å unless a doubt says otherwise, by our optimiser, in which a learned potential only chooses the next point. Each energy is then a single point with a search for lower electronic states, magnetic ones included. The values in HSE06-D3(BJ), rev-vdW-DF2, RPBE and ωB97M-V are such single points on r²SCAN+rVV10's structures, and not those methods' own minima or saddles. RPBE has no dispersion term, so can put a state that dispersion binds, as it does a large adsorbed molecule, far too high.", "search": "Paths were searched with the potential PET-MAD (PET-MAD-S 1.6, learned from r²SCAN without spin), with D3(BJ) added. From 6 choices of reacting atoms it relaxed 224 poses with the bonds half made, tried to climb from 36 of them to saddles, and drove the bonds from 20 other starts, and found 36 paths, repeats included. The choices were of these sorts: at a SiH bonded to three Ge, with that group's own hydrogen; at a SiH bonded to two Ge and one Si, with that group's own hydrogen; at a SiH bonded to one Ge and two Si, with that group's own hydrogen. A second learned potential made 190 further searches for saddles and relaxed 200 poses of the adsorbed gas. The path that is given began as the second potential's proposal. 5 of the lowest paths were then tried in DFT. The record gives one that runs downhill from the gas if there is one, and otherwise the lowest, preferring those without side reactions. Each saddle has a negative curvature in DFT, and was followed down on both sides. A lower path, or another reaction altogether, may exist. Any barrier between the gas and the path's start wasn't searched for in DFT.", "zero_point_terms": "They are harmonic, from the vibrations of 18 atoms at and around the reacting bonds, with all the others held. Each is for r²SCAN+rVV10's own states, and needn't suit a method whose value is between others. None is given for a value whose free molecule isn't wholly among those atoms.", "warnings": "The optimiser's points go through the program's interface for dynamics, which can warn of a trajectory's energy whenever the search jumps to an unrelated structure. A real change of electronic state at a given structure shows against its single point, and is then listed as a doubt."}, "known_errors": ["This sort of step hasn't been checked against measurements. Where 17 of our saddles' energies from the gas were set against experiments, mostly for small molecules on silicon and metals, r²SCAN+rVV10 was off by 0.38 eV on average (70% of their mean size), and too low in 16. On the same structures the error was 0.30 eV (55%) in rev-vdW-DF2, 0.28 eV (51%) in RPBE.", "In 97 random steps of this kind, searched with one potential, a second search with twice the tries found a path more than 0.1 eV lower, or one with no barrier, in 16, where barriers averaged 0.9 eV. Three slower ones hadn't ended, and neither search can find a mechanism that wasn't among its routes.", "On our structures, mostly of non-metals, VASP's single points repeated 133 of r²SCAN+rVV10's barriers to 0.008 eV on average (1% of their mean size), and 159 reaction energies to 0.012 eV (1%). A finer k-mesh moved such values by under 0.01 eV on average (under 1%), and by 0.17 eV at most.", "Energies are electronic ones, extrapolated to no smearing, with no zero-point, thermal or entropy terms and no spin–orbit coupling. They hold for this slab and coverage, and the slab's size wasn't varied for this case."], "doubts": ["Some of these results are doubtful; see the notes after them."], "reacting_bonds": {"site_and_mechanism": "at a SiH bonded to three Ge, with that group's own hydrogen", "bonds_to_form": ["H77–N96", "Hf81–Si53"], "bonds_to_break": ["Si53–H77"], "bonds_free_to_break_or_stay": ["Hf81–N96"]}, "outcome": "One saddle was found on the path. The path's largest rise is from the adsorbed complex to the products apart.", "values": [{"quantity": "barrier", "definition": "The energy of the saddle less that of the adsorbed complex. The path itself starts 0.15 eV above the latter, and no barrier between those two was calculated.", "eV": {"r²SCAN+rVV10": 0.59, "HSE06-D3(BJ)": 0.6, "rev-vdW-DF2": 0.56, "RPBE": 0.72, "ωB97M-V": 0.85}, "agreement": "The slab's 4 methods with dispersion span 0.29 eV, or 49% of r²SCAN+rVV10's value.", "zero_point_term_to_add_eV": {"r²SCAN+rVV10": -0.03}}, {"quantity": "saddle's energy from the gas", "definition": "The energy of the saddle less that of the reactants apart. It's negative where the saddle lies below the gas's level.", "eV": {"r²SCAN+rVV10": -0.27, "HSE06-D3(BJ)": -0.44, "rev-vdW-DF2": -0.25, "RPBE": 1.31, "ωB97M-V": -0.16}, "agreement": "The slab's 4 methods with dispersion agree on the sign, and span 0.28 eV, or 104% of r²SCAN+rVV10's value. RPBE, without dispersion, has the opposite sign to r²SCAN+rVV10."}, {"quantity": "reverse barrier", "definition": "The energy of the saddle less that of the path's end.", "eV": {"r²SCAN+rVV10": 0.32, "HSE06-D3(BJ)": 0.42, "rev-vdW-DF2": 0.24, "RPBE": -0.37, "ωB97M-V": 0.62}, "agreement": "The slab's 4 methods with dispersion span 0.38 eV, or 119% of r²SCAN+rVV10's value. RPBE, without dispersion, has the opposite sign to r²SCAN+rVV10.", "zero_point_term_to_add_eV": {"r²SCAN+rVV10": -0.2}}, {"quantity": "largest rise", "definition": "Each method's own largest rise from one state to a later one, between the reactants and the products, among the states that it calculated. In r²SCAN+rVV10 it's from the adsorbed complex to the products apart.", "eV": {"r²SCAN+rVV10": 0.7, "HSE06-D3(BJ)": 0.6, "rev-vdW-DF2": 0.67, "RPBE": 1.68, "ωB97M-V": 0.85}, "agreement": "The slab's 4 methods with dispersion span 0.25 eV, or 36% of r²SCAN+rVV10's value."}, {"quantity": "adsorption energy", "definition": "The energy of the adsorbed complex less that of the reactants apart. It's negative where the gas binds, before it reacts. Only places near the reacting sites were searched.", "eV": {"r²SCAN+rVV10": -0.85, "HSE06-D3(BJ)": -1.04, "rev-vdW-DF2": -0.81, "RPBE": 0.59, "ωB97M-V": -1.01}, "agreement": "The slab's 4 methods with dispersion agree on the sign, and span 0.23 eV, or 27% of r²SCAN+rVV10's value. RPBE, without dispersion, has the opposite sign to r²SCAN+rVV10."}, {"quantity": "reaction energy", "definition": "The energy of the products apart less that of the reactants apart. It's negative where the step releases energy. The surface after was relaxed from this path's end, and may not be in its lowest form.", "eV": {"r²SCAN+rVV10": -0.16, "HSE06-D3(BJ)": -0.46, "rev-vdW-DF2": -0.14, "RPBE": 0.7, "ωB97M-V": -0.22}, "agreement": "The slab's 4 methods with dispersion agree on the sign, and span 0.32 eV, or 200% of r²SCAN+rVV10's value. RPBE, without dispersion, has the opposite sign to r²SCAN+rVV10."}, {"quantity": "reaction energy to the lowest product found", "definition": "The same equation's energy, to the lowest product of a separate search over sites and conformers, which a learned potential proposed and DFT relaxed. No path to that product was calculated. This case's series take this value. Its route or site, before it relaxed: at a SiH bonded to three Ge, with that group's own hydrogen. In it Si53 is bonded to Ge46, Ge45, Ge50 and Hf81; Hf81 is bonded to N120, N96, N108, Si53 and C121.", "eV": {"r²SCAN+rVV10": -0.27, "HSE06-D3(BJ)": -0.61, "rev-vdW-DF2": -0.29, "RPBE": 0.53, "ωB97M-V": -0.35}, "agreement": "The slab's 4 methods with dispersion agree on the sign, and span 0.34 eV, or 126% of r²SCAN+rVV10's value. RPBE, without dispersion, has the opposite sign to r²SCAN+rVV10."}, {"quantity": "reaction energy before anything leaves", "definition": "The energy of the path's end less that of the reactants apart.", "eV": {"r²SCAN+rVV10": -0.58, "HSE06-D3(BJ)": -0.86, "rev-vdW-DF2": -0.48, "RPBE": 1.68, "ωB97M-V": -0.78}, "agreement": "The slab's 4 methods with dispersion agree on the sign, and span 0.38 eV, or 66% of r²SCAN+rVV10's value. RPBE, without dispersion, has the opposite sign to r²SCAN+rVV10."}, {"quantity": "desorption energy of what leaves", "definition": "The energy of the products apart less that of the path's end. It includes the surface's relaxation afterwards, and no barrier to it was searched for.", "eV": {"r²SCAN+rVV10": 0.43, "HSE06-D3(BJ)": 0.4, "rev-vdW-DF2": 0.34, "RPBE": -0.97, "ωB97M-V": 0.56}, "agreement": "The slab's 4 methods with dispersion agree on the sign, and span 0.22 eV, or 51% of r²SCAN+rVV10's value. RPBE, without dispersion, has the opposite sign to r²SCAN+rVV10."}], "rate_constants": {"about": "log₁₀ of rates in s⁻¹ over one saddle at one site, by harmonic transition-state theory. Each takes its method's energies, and r²SCAN+rVV10's quantum vibrations of the atoms that the zero-point terms cover, with those under 50 cm⁻¹ raised to that. The spread is that of the methods with dispersion. It isn't the whole error, since tunnelling, other paths, anharmonic motion and the other atoms' entropy are left out. None is given where a barrier is too low for the theory, or from a molecule that the method binds by under 3kT. They haven't been checked against measurements, and aren't rates of growth or etching.", "tables": [{"of": "From the adsorbed complex over the saddle. The molecule can desorb instead, so this doesn't rank gases by how readily they react. The products lie above this saddle, so the whole step can be far slower.", "rates": [{"celsius": 100, "log10_per_second": {"r²SCAN+rVV10": 5.1, "HSE06-D3(BJ)": 4.9, "rev-vdW-DF2": 5.4, "RPBE": null, "ωB97M-V": 1.6}, "spread_in_decades": 3.8}, {"celsius": 200, "log10_per_second": {"r²SCAN+rVV10": 6.7, "HSE06-D3(BJ)": 6.5, "rev-vdW-DF2": 6.9, "RPBE": null, "ωB97M-V": 3.9}, "spread_in_decades": 3.0}, {"celsius": 300, "log10_per_second": {"r²SCAN+rVV10": 7.7, "HSE06-D3(BJ)": 7.6, "rev-vdW-DF2": 7.9, "RPBE": null, "ωB97M-V": 5.4}, "spread_in_decades": 2.5}, {"celsius": 400, "log10_per_second": {"r²SCAN+rVV10": 8.5, "HSE06-D3(BJ)": 8.4, "rev-vdW-DF2": 8.7, "RPBE": null, "ωB97M-V": 6.5}, "spread_in_decades": 2.2}]}, {"of": "Backwards from the path's end over the saddle. The molecule can desorb instead, so this doesn't rank gases by how readily they react.", "rates": [{"celsius": 100, "log10_per_second": {"r²SCAN+rVV10": 11.2, "HSE06-D3(BJ)": 9.9, "rev-vdW-DF2": null, "RPBE": null, "ωB97M-V": 7.1}}, {"celsius": 200, "log10_per_second": {"r²SCAN+rVV10": 11.6, "HSE06-D3(BJ)": 10.6, "rev-vdW-DF2": null, "RPBE": null, "ωB97M-V": 8.4}}, {"celsius": 300, "log10_per_second": {"r²SCAN+rVV10": 11.9, "HSE06-D3(BJ)": 11.1, "rev-vdW-DF2": null, "RPBE": null, "ωB97M-V": 9.2}}, {"celsius": 400, "log10_per_second": {"r²SCAN+rVV10": 12.1, "HSE06-D3(BJ)": 11.4, "rev-vdW-DF2": null, "RPBE": null, "ωB97M-V": 9.8}}]}]}, "notes": ["HSE06-D3(BJ)'s values are less sure, since the program warned of the saddle and the path's end (dispersion reference change)."], "states": {"about": "All of these are r²SCAN+rVV10's, unless a key names another method. An atom's number is its place in the cell, and a bonded neighbour is any atom within about 1.3 times the sum of the covalent radii, which at a saddle can be a mere contact. Energies count from the surface before the step, with any arriving gas far away. An imaginary wavenumber is from DFT's curvature along a direction that the optimiser's model gave, so its size is a lower limit. Stiff vibrations are the harmonic ones above 1300 cm⁻¹, of the atoms around the reacting bonds alone. Bader's charges are left out where their basins were doubtful, and on a slab with covalent bonds between like atoms, where their signs can mislead. Löwdin's are on another scale, and are too positive by the electrons that their orbitals miss, as their mean shows. A slab's gap and edges are those of the whole thin slab at its k-points, surface states and underside included, so they aren't the material's own. Those points omit Γ, so they can overstate even the slab's gap, and serve only to compare states. Where a molecule has no bound empty level, its LUMO is a state of its box. The dipole is the whole cell's, and is positive where its positive end is on top.", "in_order": [{"state": "the surface before the step", "is": "a minimum", "lengths_Å": {"Si53–H77": 1.49}, "stiff_vibrations_per_cm": [2062, 2160], "bonded_neighbours_Å": {"Si53": "H77 1.49, Ge46 2.38, Ge45 2.39, Ge50 2.44", "H77": "Si53 1.49"}, "loewdin_charges_e": {"Si53": 0.23, "H77": -0.05, "mean of all atoms": 0.03}, "gap_eV": {"r²SCAN+rVV10": 1.68, "HSE06-D3(BJ)": 2.07}, "band_edges_from_the_vacuum_eV": {"r²SCAN+rVV10": {"highest_filled": -5.06, "lowest_empty": -3.38}, "HSE06-D3(BJ)": {"highest_filled": -5.27, "lowest_empty": -3.2}}, "dipole_e_Å": 0.01}, {"state": "the arriving gas", "is": "a molecule of HfC₁₂H₃₂N₄", "lengths_Å": {"Hf81–N96": 2.03}, "bonded_neighbours_Å": {"Hf81": "N96 2.03, N84 2.04, N120 2.05, N108 2.05", "N96": "C95 1.45, C97 1.45, Hf81 2.03"}, "loewdin_charges_e": {"Hf81": 1.3, "N96": -0.44, "mean of all atoms": 0.03}, "homo_lumo_gap_eV": {"r²SCAN+rVV10": 4.32, "HSE06-D3(BJ)": 4.77}}, {"state": "the adsorbed complex", "is": "a minimum off the path, the lowest that was found with the gas whole, which may lie at another site", "energy_eV": -0.85, "lengths_Å": {"Hf81–N96": 2.04, "N108–H77": 2.48, "Hf81–H77": 3.31}, "bonded_neighbours_Å": {"H77": "Si53 1.49", "Hf81": "N120 2.03, N84 2.04, N96 2.04, N108 2.05, C121 2.83", "N96": "C97 1.45, C95 1.45, Hf81 2.04", "N108": "C107 1.45, C109 1.45, Hf81 2.05"}, "loewdin_charges_e": {"H77": -0.06, "Hf81": 1.28, "N96": -0.44, "N108": -0.42, "mean of all atoms": 0.03}, "gap_eV": {"r²SCAN+rVV10": 1.53, "HSE06-D3(BJ)": 2.07}, "dipole_e_Å": 0.2}, {"state": "the path's start", "is": "a minimum", "energy_eV": -0.7, "lengths_Å": {"H77–N96": 2.34, "Hf81–Si53": 4.84, "Si53–H77": 1.49, "Hf81–N96": 2.08}}, {"state": "the saddle", "is": "a saddle", "energy_eV": -0.27, "lengths_Å": {"H77–N96": 1.34, "Hf81–Si53": 4.47, "Si53–H77": 1.81, "Hf81–N96": 2.18}, "angles_deg": {"Si53–H77–N96": 164, "Hf81–N96–H77": 105, "H77–Si53–Hf81": 20, "N96–Hf81–Si53": 40}, "imaginary_wavenumber_per_cm": 948, "bonded_neighbours_Å": {"Si53": "H77 1.81, Ge46 2.40, Ge45 2.41, Ge50 2.46", "H77": "N96 1.34, Si53 1.81", "Hf81": "N108 2.00, N120 2.01, N84 2.02, N96 2.18, C109 2.77, C85 2.83", "N96": "H77 1.34, C97 1.47, C95 1.48, Hf81 2.18"}, "loewdin_charges_e": {"Si53": -0.08, "H77": 0.12, "Hf81": 1.28, "N96": -0.4, "mean of all atoms": 0.03}, "gap_eV": {"r²SCAN+rVV10": 1.66, "HSE06-D3(BJ)": 2.05}, "dipole_e_Å": 0.91}, {"state": "the path's end", "is": "a minimum", "energy_eV": -0.58, "lengths_Å": {"H77–N96": 1.02, "Hf81–Si53": 3.19, "Si53–H77": 2.64, "Hf81–N96": 2.46}, "bonded_neighbours_Å": {"Si53": "Ge45 2.44, Ge46 2.46, Ge50 2.48, Hf81 3.19", "H77": "N96 1.02", "Hf81": "N108 2.00, N120 2.03, N84 2.06, N96 2.46, C109 2.80, Si53 3.19", "N96": "H77 1.02, C97 1.47, C95 1.49, Hf81 2.46"}, "loewdin_charges_e": {"Si53": -0.24, "H77": 0.3, "Hf81": 1.24, "N96": -0.36, "mean of all atoms": 0.03}, "gap_eV": {"r²SCAN+rVV10": 1.64, "HSE06-D3(BJ)": 2.03}, "dipole_e_Å": 0.74}, {"state": "the surface after the step", "is": "a minimum", "lengths_Å": {"Hf81–Si53": 2.8}, "stiff_vibrations_per_cm": [2082], "bonded_neighbours_Å": {"Si53": "Ge46 2.42, Ge45 2.43, Ge50 2.46, Hf81 2.80", "Hf81": "N108 2.00, N84 2.00, N120 2.01, C109 2.76, C85 2.80, Si53 2.80"}, "loewdin_charges_e": {"Si53": -0.21, "Hf81": 1.16, "mean of all atoms": 0.03}, "gap_eV": {"r²SCAN+rVV10": 1.66, "HSE06-D3(BJ)": 2.05}, "band_edges_from_the_vacuum_eV": {"r²SCAN+rVV10": {"highest_filled": -4.23, "lowest_empty": -2.57}, "HSE06-D3(BJ)": {"highest_filled": -4.47, "lowest_empty": -2.41}}, "dipole_e_Å": 0.57}, {"state": "the leaving gas", "is": "a molecule of C₃H₉N", "lengths_Å": {"H77–N96": 1.01}, "bonded_neighbours_Å": {"H77": "N96 1.01", "N96": "H77 1.01, C97 1.45, C95 1.45"}, "loewdin_charges_e": {"H77": 0.3, "N96": -0.41, "mean of all atoms": 0.04}, "homo_lumo_gap_eV": {"r²SCAN+rVV10": 5.15, "HSE06-D3(BJ)": 5.6}}]}, "structures": {"about": "Positions in Å of the reacting groups and the atoms that hold them, with the vacuum along +z. The slab is periodic in its plane, so two bonded atoms may be printed a cell apart. The minima and saddles are r²SCAN+rVV10's.", "the path's start": "Ge45 9.62 4.25 13.83; Ge46 12.35 6.97 13.94; Ge50 8.80 7.78 15.11; Si53 10.51 6.04 15.13; H77 10.77 5.59 16.53; Hf81 10.41 4.36 19.67; C82 11.30 1.55 21.71; C83 11.59 2.89 22.34; N84 11.20 4.02 21.51; C85 11.50 5.28 22.18; H86 10.24 1.43 21.48; H87 11.85 1.42 20.77; H88 11.59 0.74 22.38; H89 12.66 2.96 22.58; H90 11.06 2.96 23.31; H91 11.19 6.13 21.56; H92 10.97 5.36 23.14; H93 12.58 5.39 22.37; C94 14.05 5.92 19.04; C95 12.88 5.70 18.09; N96 11.57 5.80 18.72; C97 11.16 7.18 18.83; H98 14.06 5.15 19.82; H99 13.99 6.89 19.52; H100 15.00 5.87 18.49; H101 12.93 6.43 17.26; H102 12.99 4.72 17.61; H103 11.88 7.81 19.37; H104 10.20 7.27 19.36; H105 11.02 7.64 17.83; C106 8.03 1.75 19.22; C107 9.36 1.48 18.55; N108 10.30 2.57 18.72; C109 11.57 2.29 18.09; H110 7.55 2.63 18.79; H111 8.15 1.91 20.29; H112 7.36 0.89 19.08; H113 9.81 0.56 18.96; H114 9.21 1.28 17.48; H115 12.33 3.02 18.39; H116 11.51 2.32 16.99; H117 11.97 1.30 18.37; C118 7.18 6.95 19.09; C119 7.80 5.57 18.89; N120 8.54 5.06 20.03; C121 7.73 4.89 21.22; H122 6.68 7.28 18.18; H123 7.94 7.69 19.36; H124 6.43 6.93 19.88; H125 8.47 5.61 18.02; H126 6.99 4.87 18.61; H127 6.84 4.27 21.01; H128 7.38 5.84 21.64; H129 8.32 4.38 21.99", "the saddle": "Ge45 9.66 4.29 13.87; Ge46 12.29 6.94 13.94; Ge50 8.84 7.75 15.11; Si53 10.56 6.00 15.31; H77 11.00 5.69 17.05; Hf81 10.44 4.30 19.45; C82 11.72 1.56 21.41; C83 11.90 2.94 22.03; N84 11.37 4.01 21.21; C85 11.56 5.30 21.85; H86 10.67 1.35 21.22; H87 12.25 1.49 20.46; H88 12.12 0.80 22.08; H89 12.97 3.12 22.22; H90 11.41 2.96 23.02; H91 11.14 6.11 21.24; H92 11.07 5.35 22.83; H93 12.63 5.53 21.99; C94 13.94 5.38 19.00; C95 12.97 5.56 17.84; N96 11.56 5.74 18.26; C97 11.30 7.14 18.61; H98 13.70 4.50 19.59; H99 13.94 6.25 19.66; H100 14.96 5.26 18.61; H101 13.26 6.43 17.24; H102 13.02 4.70 17.17; H103 12.03 7.52 19.33; H104 10.30 7.25 19.04; H105 11.34 7.77 17.71; C106 8.03 1.65 19.24; C107 9.32 1.40 18.48; N108 10.24 2.51 18.59; C109 11.48 2.29 17.87; H110 7.50 2.51 18.83; H111 8.23 1.84 20.29; H112 7.37 0.78 19.16; H113 9.82 0.49 18.86; H114 9.10 1.19 17.42; H115 12.23 3.06 18.12; H116 11.35 2.31 16.78; H117 11.95 1.33 18.13; C118 7.23 6.89 18.99; C119 7.82 5.49 18.82; N120 8.62 5.02 19.94; C121 7.89 4.93 21.19; H122 6.70 7.19 18.09; H123 8.01 7.63 19.18; H124 6.52 6.91 19.82; H125 8.45 5.49 17.91; H126 7.00 4.78 18.61; H127 6.97 4.33 21.06; H128 7.59 5.91 21.58; H129 8.50 4.44 21.94", "the path's end": "Ge45 9.66 4.31 13.92; Ge46 12.24 6.91 14.03; Ge50 8.83 7.78 15.12; Si53 10.49 5.98 15.49; H77 12.24 7.00 17.17; Hf81 10.69 5.07 18.54; C82 12.20 2.47 20.62; C83 12.23 3.88 21.18; N84 11.52 4.89 20.41; C85 11.42 6.09 21.23; H86 11.18 2.09 20.58; H87 12.62 2.42 19.61; H88 12.79 1.81 21.26; H89 13.28 4.19 21.31; H90 11.81 3.85 22.20; H91 10.92 6.90 20.69; H92 10.84 5.90 22.14; H93 12.41 6.45 21.56; C94 14.44 4.83 18.45; C95 13.79 5.77 17.44; N96 12.61 6.50 17.98; C97 13.05 7.52 18.95; H98 13.74 4.07 18.80; H99 14.81 5.37 19.32; H100 15.28 4.33 17.98; H101 14.53 6.50 17.09; H102 13.46 5.21 16.56; H103 13.41 7.04 19.85; H104 12.21 8.16 19.21; H105 13.85 8.14 18.53; C106 8.50 2.31 19.36; C107 9.62 2.00 18.39; N108 10.44 3.14 18.07; C109 11.47 2.80 17.12; H110 7.82 3.05 18.93; H111 8.89 2.71 20.29; H112 7.93 1.41 19.58; H113 10.27 1.21 18.81; H114 9.21 1.57 17.46; H115 12.14 3.65 16.91; H116 11.06 2.50 16.15; H117 12.11 1.98 17.48; C118 7.04 7.28 18.63; C119 7.79 5.99 18.31; N120 8.88 5.67 19.23; C121 8.37 5.53 20.59; H122 6.32 7.50 17.84; H123 7.73 8.12 18.70; H124 6.49 7.20 19.57; H125 8.19 6.05 17.29; H126 7.07 5.15 18.30; H127 7.43 4.97 20.59; H128 8.17 6.50 21.06; H129 9.08 4.99 21.21"}, "notes_on_the_results": {"doubts": ["Another proposed path, which might be lower, came to nothing in DFT. The path has a hump, at which no saddle was found."]}, "run_times": ["search for the step's paths with the learned potential PET-MAD and D3(BJ) (129 atoms): 8,012 s on 16 vCPUs (Intel Xeon).", "first guesses at the step's saddles with the learned potential PET-MAD and D3(BJ) (129 atoms): 789 s on 16 vCPUs (AMD EPYC).", "searches for saddles and their ends with a learned potential, and not DFT, 3 runs (129 atoms): 27 to 522 s each on one shared H100.", "turning groups about their bonds, with no energies: 3 s on 4 vCPUs (AMD EPYC).", "relaxations with a learned potential, and not DFT, 2 runs (116 to 129 atoms): 20 to 27 s each on one shared H100.", "checks of the proposed structures with the learned potential PET-MAD and D3(BJ), 2 runs (129 atoms): 146 to 579 s each on 8 vCPUs (AMD EPYC).", "r²SCAN+rVV10 relaxation in our DFT code, with the learned potential PET-MAD choosing the steps, 10 runs (80 to 129 atoms): 64 to 309 s each on 16 vCPUs (AMD EPYC).", "r²SCAN+rVV10 single point in our DFT code, with a search for lower electronic states, 13 runs (80 to 129 atoms): 121 to 681 s each on 16 vCPUs (AMD EPYC, Intel Xeon).", "r²SCAN+rVV10 relaxation of a molecule in our DFT code, with the learned potential PET-MAD choosing the steps (49 atoms): 59 s on 16 vCPUs (AMD EPYC).", "r²SCAN+rVV10 single point of a molecule in our DFT code, with a search for lower electronic states (49 atoms): 69 s on 16 vCPUs (AMD EPYC).", "r²SCAN+rVV10 search for saddles and their ends in our DFT code, with the learned potential PET-MAD choosing the steps (129 atoms): 7,633 s on 16 vCPUs (AMD EPYC).", "search for the lowest product with the learned potential PET-MAD and D3(BJ) (129 atoms): 827 s on 16 vCPUs (AMD EPYC).", "r²SCAN+rVV10 relaxation of a molecule in our DFT code, with the learned potential PET-MAD choosing the steps, 2 runs (13 atoms): 34 to 72 s each on 8 vCPUs (AMD EPYC, Intel Xeon).", "r²SCAN+rVV10 single point of a molecule in our DFT code, with a search for lower electronic states, 2 runs (13 atoms): 36 to 39 s each on 8 vCPUs (AMD EPYC).", "rev-vdW-DF2 single point in our DFT code, with a search for lower electronic states, 2 runs (80 to 116 atoms): 85 to 121 s each on 16 vCPUs (AMD EPYC).", "RPBE single point in our DFT code, with a search for lower electronic states, 2 runs (80 to 116 atoms): 49 to 80 s each on 16 vCPUs (AMD EPYC, Intel Xeon).", "HSE06-D3(BJ) single point in our DFT code, with a search for lower electronic states, 2 runs (80 to 116 atoms): 21 to 33 s each on one H200.", "ωB97M-V single point in our DFT code, with a search for lower electronic states, 2 runs (80 to 116 atoms): 54 to 83 s each on one H200.", "rev-vdW-DF2 single point of a molecule in our DFT code, with a search for lower electronic states (49 atoms): 48 s on 16 vCPUs (AMD EPYC).", "RPBE single point of a molecule in our DFT code, with a search for lower electronic states (49 atoms): 21 s on 16 vCPUs (AMD EPYC).", "HSE06-D3(BJ) single point of a molecule in our DFT code, with a search for lower electronic states (49 atoms): 12 s on one H200.", "ωB97M-V single point of a molecule in our DFT code, with a search for lower electronic states (49 atoms): 19 s on one H200.", "rev-vdW-DF2 single point of a molecule in our DFT code, with a search for lower electronic states (13 atoms): 26 s on 8 vCPUs (AMD EPYC).", "RPBE single point of a molecule in our DFT code, with a search for lower electronic states (13 atoms): 16 s on 8 vCPUs (AMD EPYC).", "HSE06-D3(BJ) single point of a molecule in our DFT code, with a search for lower electronic states (13 atoms): 33 s on 8 vCPUs (AMD EPYC).", "ωB97M-V single point of a molecule in our DFT code, with a search for lower electronic states (13 atoms): 88 s on 8 vCPUs (AMD EPYC).", "rev-vdW-DF2 single points on 4 structures in our DFT code, with a search for lower electronic states (129 atoms): 492 s on 16 vCPUs (AMD EPYC).", "RPBE single points on 4 structures in our DFT code, with a search for lower electronic states (129 atoms): 291 s on 16 vCPUs (AMD EPYC).", "HSE06-D3(BJ) single points on 4 structures in our DFT code, with a search for lower electronic states (129 atoms): 100 s on one H200.", "ωB97M-V single points on 4 structures in our DFT code, with a search for lower electronic states (129 atoms): 289 s on one H200.", "r²SCAN+rVV10 force constants by finite differences in our DFT code, 6 runs (49 to 129 atoms): 529 to 2,387 s each on 16 vCPUs (AMD EPYC, Intel Xeon).", "r²SCAN+rVV10 force constants by finite differences in our DFT code (13 atoms): 263 s on 8 vCPUs (AMD EPYC)."]}